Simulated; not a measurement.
{"molecule": "TaMe4", "what": "The cross section and rate for the ionisation of tetramethyltantalum by electrons, with its polarisability, in the gas", "formula": "C4H12Ta", "ligands": {"Me": "methyl"}, "about": "Each species is calculated as one molecule in vacuum, in its lowest form found. Molecules are chosen to fill series, and some have never been made.", "series": ["The ions of MMe4, in the gas", "The ions of TaX4, in the gas", "The ions of TaMeₙ, in the gas", "The ions of TaMe₄₋ₙClₙ, in the gas"], "method": {"structure": "The lowest form found of the neutral, a doublet, from starts that the learned potential OrbMol-v2 proposed. It was relaxed in ωB97X-D3(BJ), in PySCF.", "cross_section": "The binary-encounter-Bethe (BEB) model of Kim and Rudd (Phys. Rev. A 50, 3954), a formula with no fitted constant, on the binding and kinetic energies of Hartree–Fock orbitals from PySCF 2.15.1. Those are in def2-TZVP. The level with the largest share (99%) of the orbital that ωB97X-D3(BJ)'s ion lacks is moved to ωB97M-V's vertical ionisation energy, as is any that lies above that, and the others keep Hartree–Fock's energies, which are often too deep. The rates depend strongly on those levels, so they're rougher than the peak. It's the total over all the ions that a collision gives, but leaves out excitation followed by autoionisation. Orbitals of like energies are listed together. Atoms beyond Ne have that basis uncontracted, and SBKJC core potentials, after Huo and Kim (Chem. Phys. Lett. 319, 576). Ionisation from those cores is left out.", "on_G₀W₀'s_levels": "The same sum, on ωB97X-D3(BJ)'s orbitals in that basis, with their binding energies from PySCF's G₀W₀ (density-fitted, by analytic continuation), and with no level moved. Each estimates a band of the photoelectron spectrum, without spin–orbit coupling, though beyond about 20 eV a real band often breaks up into satellites. Levels that DFT puts deeper than 40 eV only keep DFT's energies, and are marked so. A level's make-up is Löwdin's, in the free atoms' orbitals. Each spin has levels of its own, which only roughly stand for the ion's multiplets.", "dipole_and_polarisability": "ωB97M-V without its VV10 term, in PySCF, with all electrons in x2c-TZVPPall and diffuse functions. The polarisability is the electronic part alone, from the dipole in small static fields."}, "checks_against_measurements": ["On 1 measured peak cross section of a transition metal's compound, BEB on Hartree–Fock's levels is off by 0.30 Å² (2.0%), but that is too few to judge. BEB on G₀W₀'s levels is off by 9.7%.", "The rates, and the cross sections away from the peak, aren't checked.", "On 23 measured first photoelectron bands of transition metals' compounds (mostly closed shells), G₀W₀ is off by a mean of 0.25 eV (2.6%) and at most 0.7 eV, which passes the limit of 5% that was set beforehand. Their deeper levels aren't checked.", "On 16 measured polarisabilities (of hydrides, halides, three metallocenes and OsO4), ωB97M-V is off by a mean of 0.31 Å³ (3.6%), which passes the limit of 6% that was set beforehand, as do its trends. It had no case like this one, so this counts as unchecked."], "doubts": ["Some of these results are doubtful; see the notes after them."], "vertical_ionisation_energy_eV": {"ωB97M-V": 6.12, "PBE0-D3(BJ)": 6.02, "r²SCAN-D4": 5.95, "B2GP-PLYP-D3(BJ)": 6.0, "CCSD(T)": 6.09}, "Hartree–Fock_orbitals_[binding_eV,kinetic_eV,electrons]": [[7.9, 40.7, 1, "moved to the ionisation energy"], [10.7, 33.2, 4], [11.4, 33.2, 2], [12.1, 26.2, 2], [14.3, 25.6, 6], [14.8, 24.1, 9], [14.9, 24.7, 1], [24.7, 32.9, 8], [47.4, 46.8, 1], [48.9, 46.3, 4], [50.1, 45.7, 1], [87.7, 35.9, 2], [304.5, 435.9, 8]], "BEB_cross_section_Å²": {"8 eV": 0.339, "10 eV": 0.666, "12 eV": 1.27, "15 eV": 2.97, "20 eV": 7.26, "30 eV": 12.8, "50 eV": 16.9, "70 eV": 17.7, "100 eV": 17.0, "200 eV": 13.2, "500 eV": 7.66, "1000 eV": 4.62}, "its_peak": {"eV": 70, "Å²": 17.7}, "BEB_rate_coefficient_for_Maxwellian_electrons_m³_per_s": {"kT = 2 eV": {"value": 1e-15, "with_the_methods'_highest_and_lowest_ionisation_energies": [1e-15, 1.1e-15]}, "kT = 3 eV": {"value": 5.4e-15, "with_the_methods'_highest_and_lowest_ionisation_energies": [5.4e-15, 5.6e-15]}, "kT = 5 eV": {"value": 2.8e-14, "with_the_methods'_highest_and_lowest_ionisation_energies": [2.8e-14, 2.9e-14]}, "kT = 10 eV": {"value": 1.3e-13, "with_the_methods'_highest_and_lowest_ionisation_energies": [1.3e-13, 1.3e-13]}}, "on_G₀W₀'s_levels": {"G₀W₀_levels_[binding_eV,kinetic_eV,electrons,make-up]": [[6.0, 39.2, 1, "85% Ta 5d"], [9.7, 34.2, 4, "68% C 2p, 21% Ta 5d"], [10.3, 34.2, 2, "62% C 2p, 28% Ta 5d"], [11.2, 26.3, 2, "72% C 2p"], [13.4, 26.2, 6, "58% C 2p, 39% H 1s"], [13.9, 24.7, 9, "56% C 2p, 36% H 1s"], [14.0, 24.5, 1, "56% C 2p, 35% H 1s"], [21.5, 33.7, 8, "52% C 2s, 41% H 1s"], [43.9, 46.4, 3, "97% Ta 5p", "DFT's"], [44.5, 46.2, 3, "97% Ta 5p", "DFT's"], [78.6, 36.5, 2, "95% Ta 5s", "DFT's"], [278.6, 435.5, 8, "99% C 1s", "DFT's"]], "BEB_cross_section_Å²": {"8 eV": 0.386, "10 eV": 0.798, "12 eV": 1.93, "15 eV": 4.39, "20 eV": 9.15, "30 eV": 15.3, "50 eV": 19.5, "70 eV": 20.1, "100 eV": 19.1, "200 eV": 14.7, "500 eV": 8.46, "1000 eV": 5.08}, "its_peak": {"eV": 66, "Å²": 20.1}, "BEB_rate_coefficient_for_Maxwellian_electrons_m³_per_s": {"kT = 2 eV": 1.3e-15, "kT = 3 eV": 7.1e-15, "kT = 5 eV": 3.6e-14, "kT = 10 eV": 1.6e-13}, "agreement": "Its first level, at 6.00 eV, is 2% below ωB97M-V's vertical ionisation energy without its spin–orbit shift. Its peak is 14% above that on Hartree–Fock's levels, and its rate at kT = 3 eV is 33% above theirs."}, "in_ωB97M-V": {"dipole_moment_D": 0.0, "mean_polarisability_Å³": 15.1}, "atoms_in_ωB97X-D3(BJ)_Å": "Ta 0.000 0.000 0.000; C -1.681 -1.324 0.243; H -1.513 -2.085 1.030; H -1.892 -1.860 -0.701; H -2.596 -0.763 0.509; C 0.157 1.028 1.885; H -0.733 1.650 2.107; H 1.040 1.695 1.892; H 0.283 0.314 2.720; C 1.606 -1.275 -0.657; H 1.778 -2.090 0.071; H 1.403 -1.742 -1.641; H 2.553 -0.711 -0.742; C -0.083 1.570 -1.471; H 0.845 2.175 -1.500; H -0.246 1.158 -2.485; H -0.924 2.257 -1.260", "notes_on_the_results": {"doubts": ["TaMe4 keeps 1 imaginary mode, of up to 132i cm⁻¹, which pushing the atoms that way didn't remove."]}, "run_times": ["ωB97X-D3(BJ) relaxations of a neutral species, with its vibrations, and its single points in four functionals and with spin–orbit coupling, and its ions at that structure, its Hartree–Fock orbitals and its dipole in small fields, in PySCF (17 atoms): 1,005 s on 8 vCPUs (AMD EPYC).", "ωB97X-D3(BJ) single points of a neutral and its cation, with the neutral's Hartree–Fock orbitals and G0W0 levels, in PySCF (17 atoms): 58 s on 8 vCPUs (AMD EPYC)."]}